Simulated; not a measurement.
{"material": "amorphous Sm₀.₈Nb₀.₂O₁.₇ on GaN", "family": "amorphous insulators on GaN and silicon carbide", "design": {"channel": "GaN", "host": "Sm", "guest": "Nb", "share": 0.2, "nitrogen": 0}, "what": "one cell of amorphous Sm₀.₈Nb₀.₂O₁.₇", "formula": "Nb7Sm29O61", "method": "Quenched from the melt with the learned potential PET-MAD, which also gave the vibrations, and relaxed with its cell in r²SCAN (our DFT code). The gap with vibrations is from one snapshot, so its difference from the gap at rest is noisy. A gap is at Γ. It passes over one filled level for every 20 anions, and up to as many empty ones that are spread over fewer than ten atoms. The optical permittivity is from r²SCAN in VASP.", "check_against_measurements": {"summary": "Barriers for holes were compared with 18 photoemission values from three groups, mostly of simple oxides on GaN. A change of insulator within one group's values was 0.63 eV off, against 1.03 eV for predicting no change, but among the metal oxides alone it was hardly better than predicting no change. Barriers for electrons failed the same check (1.6 eV off, no better than no change), and oxynitrides, the interface's own dipole and the other properties are unchecked.", "properties": {"barrier for holes": {"bar": "missed, with an error in a change of 0.63 eV, where 0.5 was allowed and predicting no change gives 1.03", "least_change_taken_as_resolved": "0.65 eV"}}, "failed": {"barrier for electrons": "an error in a change of 1.63 eV, against a bar of 0.50 and 1.60 for predicting no change"}}, "known_limit": "Against 12 measured cases on GaN and SiC, ten of this method's conduction edges were within about 0.8 eV, as often high as low. MgO's was about 3 eV too low, and that of an oxide of Al and Ti 1.5 eV too high. So a change in the barrier for electrons between insulators was no better than predicting none. Where our DFT code holds a lanthanide's 4f shell in the core, it uses pslibrary's PAW files with an added f projector. That projector was set by agreement with VASP, so a repeat in VASP isn't wholly independent.", "caveats": ["The learned potential treated Sm as Y. DFT has Sm with its 4f shell in the core, so the edges leave out any 4f levels.", "By our own rule, a cell is partly crystallised if its cations' strongest Bragg peak is over half a perfect crystal's. Glassy ones have 0.15 to 0.4 of it, and some lie between.", "The hybrid's gaps of these glasses can miss those of real films by about 2 eV either way. Silica's is 9.9 eV against a measured 8.9 (Afanas'ev and Stesmans, 2000), and MgO's barriers on GaN are 2.3 eV for holes and 0.1 for electrons, against a measured 1.2 and 2.8 (Supardan and colleagues, 2019)."], "quench_ps": 14.4, "partly_crystallised": true, "density_g_cm3": 6.914, "optical_permittivity_zz": 4.3, "gap_ev": {"r2scan": 3.651, "hse06": 4.687, "dielectric_dependent_pbe0": 5.288, "dielectric_dependent_pbe0_with_vibrations": 4.906}, "cations": {"Nb": {"anions_around": 5.857, "median_bond_angstrom": 1.973}, "Sm": {"anions_around": 6.793, "median_bond_angstrom": 2.37}}, "largest_force_left_ev_angstrom": 0.294, "structure_from_learned_potential": {"lattice_angstrom": [[11.169, 0.0, 0.0], [0.0, 11.169, 0.0], [0.0, 0.0, 11.169]], "sites_fractional": [["Nb", 0.5386, 0.0298, 0.3046], ["O", 0.5692, 0.5468, 0.436], ["O", 0.185, 0.9634, 0.1234], ["Sm", 0.7033, 0.6159, 0.5749], ["Sm", 0.1998, 0.3655, 0.261], ["Sm", 0.8321, 0.0876, 0.2971], ["Sm", 0.3654, 0.5504, 0.0649], ["Sm", 0.2173, 0.0746, 0.7464], ["O", 0.5904, 0.7899, 0.6355], ["O", 0.3894, 0.0411, 0.6418], ["O", 0.7241, 0.3335, 0.7489], ["Sm", 0.022, 0.9178, 0.02], ["O", 0.9053, 0.178, 0.6873], ["O", 0.6927, 0.4175, 0.9601], ["O", 0.1562, 0.1961, 0.3618], ["Sm", 0.6867, 0.5994, 0.055], ["Sm", 0.3575, 0.9138, 0.0241], ["O", 0.3452, 0.7904, 0.7317], ["Nb", 0.4145, 0.5393, 0.5464], ["Sm", 0.7118, 0.9082, 0.5329], ["O", 0.8867, 0.5436, 0.9727], ["O", 0.5204, 0.5775, 0.9363], ["O", 0.9992, 0.3669, 0.8417], ["O", 0.1797, 0.236, 0.8615], ["Sm", 0.8972, 0.7172, 0.8402], ["Nb", 0.001, 0.5913, 0.1067], ["O", 0.2243, 0.8819, 0.4194], ["O", 0.3398, 0.0665, 0.9053], ["Sm", 0.8511, 0.7821, 0.2572], ["Nb", 0.9857, 0.5663, 0.5933], ["Nb", 0.8344, 0.0519, 0.7745], ["O", 0.7083, 0.7322, 0.9069], ["O", 0.0878, 0.825, 0.8551], ["O", 0.7175, 0.0934, 0.9061], ["Sm", 0.2141, 0.688, 0.8314], ["Sm", 0.4019, 0.2227, 0.5462], ["O", 0.5768, 0.2964, 0.4753], ["Sm", 0.181, 0.3974, 0.7459], ["O", 0.8727, 0.9659, 0.1488], ["O", 0.5277, 0.8939, 0.4099], ["Sm", 0.3275, 0.2498, 0.9965], ["O", 0.3596, 0.4095, 0.4511], ["O", 0.8794, 0.2392, 0.4192], ["O", 0.3726, 0.3415, 0.1695], ["O", 0.2659, 0.5537, 0.2418], ["Sm", 0.8508, 0.4225, 0.3136], ["Sm", 0.5233, 0.7383, 0.8236], ["O", 0.0605, 0.5865, 0.7469], ["O", 0.5186, 0.2395, 0.9555], ["O", 0.4221, 0.95, 0.2062], ["O", 0.1353, 0.5816, 0.0117], ["O", 0.4758, 0.2604, 0.7155], ["Sm", 0.5239, 0.3917, 0.3067], ["O", 0.6471, 0.0716, 0.1764], ["Sm", 0.2003, 0.6958, 0.3467], ["Sm", 0.0499, 0.2087, 0.532], ["O", 0.222, 0.241, 0.632], ["O", 0.3775, 0.6818, 0.4595], ["O", 0.867, 0.9377, 0.6545], ["O", 0.5371, 0.5425, 0.6714], ["O", 0.0835, 0.6662, 0.4992], ["O", 0.8246, 0.5851, 0.2084], ["O", 0.0044, 0.0858, 0.9041], ["O", 0.5329, 0.9131, 0.9228], ["O", 0.6788, 0.0682, 0.4141], ["Sm", 0.2407, 0.0302, 0.2958], ["O", 0.1005, 0.0269, 0.5997], ["Sm", 0.711, 0.9102, 0.015], ["Nb", 0.0346, 0.2393, 0.9615], ["O", 0.0547, 0.41, 0.5785], ["Sm", 0.5304, 0.408, 0.83], ["O", 0.8601, 0.9138, 0.8831], ["Sm", 0.7278, 0.2373, 0.5694], ["O", 0.6988, 0.3278, 0.2296], ["O", 0.8868, 0.7163, 0.6194], ["O", 0.1374, 0.2518, 0.0944], ["Sm", 0.5588, 0.7075, 0.3181], ["O", 0.8967, 0.9304, 0.4007], ["O", 0.2966, 0.5393, 0.665], ["Sm", 0.0167, 0.8677, 0.5427], ["O", 0.4201, 0.1344, 0.3557], ["O", 0.5316, 0.5606, 0.1872], ["O", 0.9257, 0.7471, 0.0494], ["O", 0.6829, 0.0689, 0.675], ["O", 0.0411, 0.7058, 0.2363], ["O", 0.8753, 0.2779, 0.0079], ["Nb", 0.831, 0.4146, 0.8532], ["O", 0.8484, 0.5038, 0.4951], ["O", 0.3385, 0.7299, 0.9812], ["Sm", 0.5253, 0.0924, 0.8119], ["O", 0.3295, 0.4235, 0.9045], ["O", 0.0208, 0.4486, 0.2127], ["Sm", 0.3918, 0.8623, 0.563], ["O", 0.6687, 0.7839, 0.1673], ["O", 0.7252, 0.7426, 0.4155], ["Sm", 0.6848, 0.2368, 0.052], ["O", 0.8241, 0.5422, 0.7425]]}, "structure_after_r2scan": {"lattice_angstrom": [[11.482, 0.041, 0.116], [0.041, 11.511, 0.048], [0.116, 0.048, 10.88]], "sites_fractional": [["Nb", 0.5347, 0.0518, 0.3395], ["O", 0.534, 0.5671, 0.4402], ["O", 0.1939, 0.9183, 0.1652], ["Sm", 0.6852, 0.5914, 0.5664], ["Sm", 0.1971, 0.4022, 0.2856], ["Sm", 0.851, 0.0749, 0.3184], ["Sm", 0.3558, 0.5567, 0.0448], ["Sm", 0.1894, 0.0843, 0.7949], ["O", 0.6748, 0.7455, 0.6866], ["O", 0.3676, 0.0626, 0.6741], ["O", 0.7967, 0.3074, 0.7024], ["Sm", 0.0251, 0.895, 0.0545], ["O", 0.9745, 0.1076, 0.722], ["O", 0.7223, 0.3989, 0.9244], ["O", 0.1831, 0.2479, 0.4216], ["Sm", 0.6839, 0.5848, 0.0722], ["Sm", 0.3669, 0.9061, 0.0514], ["O", 0.3812, 0.7418, 0.6798], ["Nb", 0.3817, 0.5763, 0.561], ["Sm", 0.7048, 0.8948, 0.5523], ["O", 0.9002, 0.5583, 0.9406], ["O", 0.5331, 0.5647, 0.9348], ["O", 0.9732, 0.3358, 0.9007], ["O", 0.1743, 0.2525, 0.9275], ["Sm", 0.861, 0.7314, 0.8137], ["Nb", 0.0172, 0.5884, 0.0544], ["O", 0.1925, 0.8982, 0.4353], ["O", 0.3351, 0.0644, 0.9383], ["Sm", 0.8536, 0.7513, 0.296], ["Nb", 0.9992, 0.5667, 0.5452], ["Nb", 0.8402, 0.036, 0.7918], ["O", 0.7064, 0.7375, 0.9415], ["O", 0.1694, 0.9002, 0.7106], ["O", 0.7394, 0.1001, 0.9213], ["Sm", 0.1978, 0.716, 0.7935], ["Sm", 0.3568, 0.2305, 0.5401], ["O", 0.5336, 0.229, 0.3989], ["Sm", 0.1664, 0.4049, 0.7966], ["O", 0.8711, 0.9257, 0.1755], ["O", 0.5219, 0.9142, 0.4537], ["Sm", 0.3392, 0.2462, 0.0293], ["O", 0.3543, 0.4327, 0.4722], ["O", 0.8523, 0.26, 0.4293], ["O", 0.3677, 0.373, 0.1808], ["O", 0.2405, 0.5835, 0.2097], ["Sm", 0.8688, 0.4056, 0.2745], ["Sm", 0.528, 0.7303, 0.8279], ["O", 0.0242, 0.6805, 0.6709], ["O", 0.5268, 0.2337, 0.9554], ["O", 0.4832, 0.9319, 0.2166], ["O", 0.1535, 0.548, 0.9519], ["O", 0.521, 0.2592, 0.6731], ["Sm", 0.5103, 0.4219, 0.3069], ["O", 0.6438, 0.0916, 0.1993], ["Sm", 0.1741, 0.7274, 0.3202], ["Sm", 0.024, 0.2376, 0.5521], ["O", 0.1935, 0.2433, 0.6738], ["O", 0.3436, 0.6988, 0.4442], ["O", 0.8635, 0.8996, 0.686], ["O", 0.5081, 0.5418, 0.6731], ["O", 0.1113, 0.5194, 0.4327], ["O", 0.8632, 0.5782, 0.1761], ["O", 0.0315, 0.0885, 0.9838], ["O", 0.5355, 0.9155, 0.9206], ["O", 0.6811, 0.0634, 0.4321], ["Sm", 0.1866, 0.0662, 0.3186], ["O", 0.0208, 0.072, 0.4338], ["Sm", 0.6992, 0.9084, 0.0503], ["Nb", 0.0383, 0.2382, 0.0425], ["O", 0.0096, 0.4304, 0.6556], ["Sm", 0.5329, 0.3999, 0.8239], ["O", 0.8665, 0.918, 0.9141], ["Sm", 0.6826, 0.2221, 0.5525], ["O", 0.6873, 0.3936, 0.2036], ["O", 0.0086, 0.7227, 0.4382], ["O", 0.1562, 0.2173, 0.1643], ["Sm", 0.5331, 0.738, 0.3214], ["O", 0.859, 0.9087, 0.4286], ["O", 0.2524, 0.5496, 0.6734], ["Sm", 0.021, 0.8929, 0.5487], ["O", 0.3707, 0.0797, 0.3893], ["O", 0.5077, 0.5882, 0.185], ["O", 0.0344, 0.7401, 0.9317], ["O", 0.7005, 0.0618, 0.6888], ["O", 0.032, 0.7185, 0.1678], ["O", 0.8928, 0.2299, 0.1467], ["Nb", 0.8501, 0.415, 0.812], ["O", 0.8608, 0.5306, 0.4597], ["O", 0.3372, 0.74, 0.9503], ["Sm", 0.5177, 0.0882, 0.8139], ["O", 0.3508, 0.4011, 0.9001], ["O", 0.0397, 0.4288, 0.1418], ["Sm", 0.3421, 0.8965, 0.5615], ["O", 0.6825, 0.7595, 0.1852], ["O", 0.6984, 0.7332, 0.4311], ["Sm", 0.6963, 0.2372, 0.0644], ["O", 0.8135, 0.5499, 0.7216]]}, "run_times": ["r²SCAN and HSE06 on the channel's crystal in our DFT code (4 atoms): 11 s on 16 vCPUs (Intel Xeon).", "melt, quench and vibrations of the glass with PET-MAD, 6 runs (97 atoms): 1,228 to 1,365 s each on 4 vCPUs (AMD EPYC).", "r²SCAN relaxation of the glass in our DFT code, 6 runs (97 atoms): 435 to 869 s each on 16 vCPUs (Intel Xeon).", "levels of the glass in our DFT code, once with HSE06 and twice with dielectric-dependent PBE0, 6 runs (97 atoms): 341 to 503 s each on 16 vCPUs (Intel Xeon).", "melt and quench of the insulator on the channel with PET-MAD, 10 runs (274 atoms): 863 to 1,478 s each on 16 vCPUs (AMD EPYC).", "r²SCAN relaxation of the stack in our DFT code, 10 runs (364 atoms): 474 to 1,004 s each on 16 vCPUs (Intel Xeon)."]}